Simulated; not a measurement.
{"formula": "EuHg2", "space_group": "P6/mmm", "property": "magnetic moments under pressure", "method": {"name": "r²SCAN, from cells of slightly less and more volume with the shape and atoms relaxed, at 0 K", "program": "dft", "known_error": "In our tests of r²SCAN on three strongly magnetic metals, the net moment's fall with pressure was within 12% of the measured one in two of them, but three times too small in YFe₂, and in 29 crystals whose d ln m/d ln V was 1 or more, another meta-GGA found no magnetic order in half, and typically differed by a factor of two in the rest."}, "notes": ["The values leave out spin–orbit coupling.", "The remaining notes are on the crystal's structure and ground state.", "r²SCAN puts Eu's filled 4f levels too high, which narrows the gap of a compound of divalent Eu or closes it, and its volume can be 5% too small.", "r²SCAN can choose the wrong magnetic order in a metal."], "caution": "The crystal's structure or ground state is in some doubt; see the notes after the results.", "values": {"log_moment_slope_with_log_volume": 0.06, "hydrostatic_bulk_modulus_GPa": 37.8}, "structure": {"cell": {"a": 4.997, "c": 3.7}, "sites": [["Eu", "1a", 0, 0, 0], ["Hg", "2d", "1/3", "2/3", 0.5]], "relaxed_in": "r²SCAN", "starting_structure": "a measured one from the Crystallography Open Database"}, "ground_state": {"method": "r²SCAN", "program": "dft", "energy_above_hull_meV_per_atom": 0, "magnetic_order": "antiferromagnetic"}, "notes_on_the_results": {"notes": ["With 2% less and more volume (steps of 0.02 in ln V), and the shape and atoms relaxed, in the same magnetic order, the pressure changes by +0.78 and −0.73 GPa, which is a bulk modulus of 37.8 GPa. Each 1% of volume changes a by 0.16% and c by 0.68%.", "The integral of the spin density's size, which is 2.40 μB per atom, changes by −0.13% when squeezed and by +0.12% when stretched, so d ln m/d ln V is 0.06.", "The remaining notes are on the crystal's structure and ground state.", "A non-collinear magnetic order, of which none was calculated, is likely to be lower.", "Spin–orbit coupling takes the ground state's density of states at the Fermi level from 0.71 to 1.00 per eV per atom. So large a change may come from a sharp peak, and is then unreliable."]}, "run_times": {"this_property": ["r²SCAN relaxation in a fixed cell, 6 runs (6 atoms, 600 k-points, spin-polarised): from 13 s (1 step) to 21 s (3 steps) on 16 vCPUs (AMD EPYC), summing to 96 s."]}}